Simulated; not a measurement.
{"material": "NbGa₃ on Si(110)", "family": "metallic compounds on silicon and germanium", "design": {"semiconductor": "Si", "face": "(110)", "contact": "NbGa3"}, "name": "NbGa₃ on Si(110)", "semiconductor": "Si", "semiconductor_face": "(110)", "contact": "NbGa3", "contact_structure": "relaxed from COD 8107412", "contact_space_group": "I4/mmm", "spin": "none, so any magnetic order is left out", "terminating_element": null, "segregated_element": null, "method": "Periodic cells of alternating semiconductor and contact, each with two interfaces and its own orientation of the contact, which takes the strain. The learned potential PET-MAD chose each cell's endings and arrangement. Our DFT code then relaxed all but the semiconductor's middle in r²SCAN (PAW, 480 eV). A barrier joins r²SCAN's Fermi level to the bulk's HSE06 band edges through the electrostatic potential in that middle, with spin–orbit coupling in the valence edge. It and the interface energy are means of the cell's two interfaces. The interface energy is against the bulk semiconductor and the strained contact, whose strain energy is the learned potential's, at the chemical potentials given, which are in the middle of any range that is left free, and against the pure element for any added atoms. That with no reservoir has each cell at the potentials that favour it least, of those that the two crystals allow. A relaxation has settled once its forces are under 0.12 eV/Å and the next step promises under 0.03 eV, or once they are under 0.35 eV/Å and two steps have gained under 0.03 eV.", "check_against_measurements": {"summary": "This method failed its comparison with measurements on such contacts. Against published barriers of 12 compound contacts on Si and Ge, half of them sputtered nitrides and most with one reading, it was 0.30 eV off (root mean square). The difference between two contacts was 0.36 eV off, which is worse than the 0.26 eV of predicting none, and had the right sign in only 7 of 18 pairs that differ by 0.2 eV or more. Three of the nitrides, including the worst miss, had an amorphous layer at the interface, which the calculation lacks, but it fails without them too. SiGe and interface energies are unchecked. So these values are this method's, and aren't known to be a real contact's.", "properties": {}}, "notes": ["every interface is clean and at 0 K; the search lets the outer 3 to 4 Å of each crystal mix, which for a reactive metal can take up most or all of the contact, as that may be only 11 Å thick", "the search is short and can miss the lowest arrangement, and the barriers have no image lowering or band bending", "the k-mesh is shifted to leave out the zone's centre, so states at a band's very edge aren't sampled; a negative barrier means that the Fermi level lies in the band, and its size is rough", "VASP supplied the band edges' small steps from the k-mesh to the true extrema, and the spin–orbit shift"], "caution": "Some of these results are doubtful; see the notes after them.", "electron_barrier_eV": 0.46, "hole_barrier_eV": 0.66, "hse06_band_gap_eV": 1.12, "interface_energy_J_per_m2": 1.1, "interface_energy_with_no_reservoir_J_per_m2": 1.25, "values_are": "means over the cells", "cells_without_a_result": 0, "barrier_standard_error_eV": 0.07, "barrier_standard_error_is": "from the 0.14 eV by which such a contact's cells usually scatter", "chemical_potentials_against_the_elements_eV": {"Si": 0.0, "Nb": -0.69, "Ga": -0.23}, "cells": [{"contact_face": "(112)", "contact_strains_percent": [1.5, 0.2], "area_angstrom2": 83.7, "formula": "Ga54Nb18Si104", "electron_barrier_eV": 0.43, "hole_barrier_eV": 0.69, "interface_energy_J_per_m2": 1.07, "k_mesh": [6, 2, 1], "largest_force_eV_per_angstrom": 0.079, "relaxation_settled": true, "thickest_mixed_layer_angstrom": 0.0, "contact_atoms": 72, "contact_atoms_over_3.6_angstrom_from_the_semiconductors": 48, "structure_from_the_learned_potential": {"lattice_angstrom": [[0.0, 5.44, 0.0], [-15.386, 0.0, 0.0], [-2.563, -2.736, 38.856]], "species": ["Ga", "Ga", "Ga", "Ga", "Ga", "Ga", "Ga", "Ga", "Ga", "Nb", "Nb", "Nb", "Nb", "Ga", "Ga", "Ga", "Ga", "Ga", "Ga", "Nb", "Nb", "Ga", "Ga", "Ga", "Si", "Si", "Si", "Si", "Si", "Si", "Si", "Si", "Si", "Si", "Si", "Si", "Si", "Si", "Si", "Si", "Si", "Si", "Si", "Si", "Si", "Si", "Si", "Si", "Si", "Si", "Si", "Si", "Si", "Si", "Si", "Si", "Si", "Si", "Si", "Si", "Si", "Si", "Si", "Si", "Si", "Si", "Si", "Si", "Si", "Si", "Si", "Si", "Si", "Si", "Si", "Si", "Si", "Si", "Si", "Si", "Si", "Si", "Si", "Si", "Si", "Si", "Si", "Si", "Si", "Si", "Si", "Si", "Si", "Si", "Si", "Si", "Si", "Si", "Si", "Si", "Si", "Si", "Si", "Si", "Si", "Si", "Si", "Si", "Si", "Si", "Si", "Si", "Si", "Si", "Si", "Si", "Si", "Si", "Si", "Si", "Si", "Si", "Si", "Si", "Si", "Si", "Si", "Si", "Ga", "Ga", "Ga", "Nb", "Nb", "Ga", "Ga", "Ga", "Ga", "Ga", "Ga", "Nb", "Nb", "Nb", "Nb", "Ga", "Ga", "Ga", "Ga", "Ga", "Ga", "Ga", "Ga", "Ga", "Ga", "Ga", "Ga", "Ga", "Ga", "Ga", "Ga", "Ga", "Ga", "Nb", "Nb", "Nb", "Ga", "Ga", "Ga", "Ga", "Ga", "Ga", "Ga", "Ga", "Ga", "Nb", "Nb", "Nb"], "cartesian_positions_angstrom": [[-4.36, 3.372, -16.087], [-6.872, 4.71, -16.042], [-14.606, 3.455, -16.054], [-1.734, 2.02, -16.073], [-1.749, 4.749, -16.086], [-12.024, 2.048, -16.001], [-9.466, 3.311, -15.971], [-6.849, 1.973, -15.998], [-11.999, 4.774, -15.968], [-4.255, 0.655, -16.006], [-14.517, 0.732, -15.954], [-9.375, 0.597, -15.894], [-2.891, 3.386, -13.928], [-5.419, 4.704, -13.83], [-0.36, 2.119, -13.836], [-0.395, 4.852, -13.779], [-5.396, 1.95, -13.764], [-10.581, 4.723, -13.726], [-10.595, 1.981, -13.716], [-13.216, 3.504, -13.766], [-7.956, 3.268, -13.755], [-2.893, 0.654, -13.477], [-7.933, 0.559, -13.381], [-13.201, 0.768, -13.375], [-3.937, 4.168, -11.645], [-1.827, 2.739, -11.638], [-9.625, 2.653, -11.507], [-11.524, 4.059, -11.516], [-5.902, 2.82, -11.503], [-15.236, 4.067, -11.5], [-13.408, 2.596, -11.404], [-7.835, 4.184, -11.391], [-1.908, 1.374, -9.718], [-3.83, 0.039, -9.704], [-5.778, 1.376, -9.646], [-15.359, 5.46, -9.618], [-11.526, 5.421, -9.599], [-9.616, 1.344, -9.575], [-7.696, 0.045, -9.502], [-13.427, 1.317, -9.497], [-1.925, 2.718, -7.752], [-3.834, 4.103, -7.753], [-5.747, 2.725, -7.707], [-0.009, 4.085, -7.7], [-9.616, 2.721, -7.669], [-11.528, 4.077, -7.67], [-13.46, 2.746, -7.643], [-7.681, 4.057, -7.644], [-13.468, 1.354, -5.753], [-9.611, 1.352, -5.757], [-5.75, 1.362, -5.776], [-1.927, 1.374, -5.795], [-11.538, 0.009, -5.759], [-7.681, 0.009, -5.754], [-3.836, -0.006, -5.791], [-0.012, 0.005, -5.771], [-11.539, 4.08, -3.846], [-7.693, 4.08, -3.846], [-3.846, 4.08, -3.846], [0.0, 4.08, -3.846], [-9.616, 2.72, -3.846], [-5.77, 2.72, -3.846], [-1.923, 2.72, -3.846], [-13.462, 2.72, -3.846], [-9.616, 1.36, -1.923], [-5.77, 1.36, -1.923], [-1.923, 1.36, -1.923], [-13.462, 1.36, -1.923], [-7.693, 0.0, -1.923], [-3.846, 0.0, -1.923], [0.0, 0.0, -1.923], [-11.539, 0.0, -1.923], [-7.693, 4.08, 0.0], [-3.846, 4.08, 0.0], [0.0, 4.08, 0.0], [-11.539, 4.08, 0.0], [-5.77, 2.72, 0.0], [-1.923, 2.72, 0.0], [-13.462, 2.72, 0.0], [-9.616, 2.72, 0.0], [-5.77, 1.36, 1.923], [-1.923, 1.36, 1.923], [-13.462, 1.36, 1.923], [-9.616, 1.36, 1.923], [-3.846, 0.0, 1.923], [0.0, 0.0, 1.923], [-11.539, 0.0, 1.923], [-7.693, 0.0, 1.923], [-3.846, 4.08, 3.846], [0.0, 4.08, 3.846], [-11.539, 4.08, 3.846], [-7.693, 4.08, 3.846], [-1.923, 2.72, 3.846], [-13.462, 2.72, 3.846], [-9.616, 2.72, 3.846], [-5.77, 2.72, 3.846], [-1.918, 1.348, 5.751], [-13.457, 1.369, 5.793], [-9.634, 1.357, 5.774], [-5.776, 1.348, 5.755], [0.011, -0.0, 5.774], [-11.55, -0.011, 5.793], [-7.707, 0.003, 5.755], [-3.85, 0.004, 5.76], [-7.704, 4.046, 7.643], [-1.927, 2.736, 7.642], [-3.857, 4.067, 7.669], [-5.77, 2.711, 7.669], [-15.375, 4.075, 7.7], [-9.64, 2.714, 7.708], [-11.551, 4.093, 7.753], [-13.461, 2.708, 7.753], [-1.961, 1.299, 9.492], [-7.692, 0.031, 9.499], [-5.77, 1.326, 9.57], [-3.861, 5.405, 9.6], [-0.028, 5.448, 9.617], [-9.608, 1.36, 9.644], [-11.556, 0.023, 9.706], [-13.476, 1.359, 9.715], [-7.549, 4.162, 11.387], [-1.98, 2.575, 11.401], [-0.158, 4.049, 11.495], [-9.482, 2.8, 11.502], [-5.765, 2.633, 11.502], [-3.862, 4.037, 11.513], [-13.56, 2.726, 11.632], [-11.455, 4.139, 11.639], [-2.174, 0.746, 13.372], [-7.445, 0.543, 13.379], [-12.489, 0.632, 13.472], [-2.166, 3.481, 13.766], [-7.429, 3.252, 13.754], [-4.786, 1.963, 13.71], [-4.815, 4.708, 13.718], [-14.986, 4.827, 13.777], [-9.998, 1.922, 13.758], [-9.967, 4.683, 13.821], [-15.023, 2.093, 13.827], [-12.495, 3.362, 13.931], [-6.013, 0.582, 15.895], [-0.873, 0.708, 15.954], [-11.134, 0.633, 16.006], [-3.388, 4.754, 15.957], [-8.54, 1.953, 15.989], [-5.91, 3.296, 15.965], [-3.362, 2.028, 15.996], [-13.635, 4.73, 16.081], [-8.514, 4.692, 16.032], [-13.655, 1.999, 16.067], [-0.767, 3.431, 16.049], [-11.016, 3.351, 16.081], [-7.111, 1.983, 18.247], [-12.241, 1.998, 18.322], [-1.975, 2.028, 18.276], [-7.106, 4.696, 18.258], [-12.239, 4.717, 18.333], [-1.981, 4.752, 18.263], [-9.706, 0.615, 18.253], [-14.829, 0.667, 18.273], [-4.578, 0.645, 18.199], [-4.534, 3.369, 18.276], [-9.653, 3.333, 18.351], [-14.785, 3.387, 18.368], [-5.708, 4.719, 20.525], [-10.838, 4.705, 20.6], [-0.589, 4.751, 20.572], [-5.712, 1.997, 20.518], [-10.845, 1.976, 20.592], [-0.586, 2.034, 20.585], [-8.231, 3.335, 20.595], [-13.359, 3.365, 20.652], [-3.111, 3.388, 20.577], [-3.166, 0.668, 20.489], [-8.299, 0.614, 20.504], [-13.417, 0.65, 20.579]]}, "structure_relaxed_in_r2scan": {"lattice_angstrom": [[0.0, 5.44, 0.0], [-15.386, 0.0, 0.0], [-2.86, -2.683, 38.938]], "species": ["Ga", "Ga", "Ga", "Ga", "Ga", "Ga", "Ga", "Ga", "Ga", "Nb", "Nb", "Nb", "Nb", "Ga", "Ga", "Ga", "Ga", "Ga", "Ga", "Nb", "Nb", "Ga", "Ga", "Ga", "Si", "Si", "Si", "Si", "Si", "Si", "Si", "Si", "Si", "Si", "Si", "Si", "Si", "Si", "Si", "Si", "Si", "Si", "Si", "Si", "Si", "Si", "Si", "Si", "Si", "Si", "Si", "Si", "Si", "Si", "Si", "Si", "Si", "Si", "Si", "Si", "Si", "Si", "Si", "Si", "Si", "Si", "Si", "Si", "Si", "Si", "Si", "Si", "Si", "Si", "Si", "Si", "Si", "Si", "Si", "Si", "Si", "Si", "Si", "Si", "Si", "Si", "Si", "Si", "Si", "Si", "Si", "Si", "Si", "Si", "Si", "Si", "Si", "Si", "Si", "Si", "Si", "Si", "Si", "Si", "Si", "Si", "Si", "Si", "Si", "Si", "Si", "Si", "Si", "Si", "Si", "Si", "Si", "Si", "Si", "Si", "Si", "Si", "Si", "Si", "Si", "Si", "Si", "Si", "Ga", "Ga", "Ga", "Nb", "Nb", "Ga", "Ga", "Ga", "Ga", "Ga", "Ga", "Nb", "Nb", "Nb", "Nb", "Ga", "Ga", "Ga", "Ga", "Ga", "Ga", "Ga", "Ga", "Ga", "Ga", "Ga", "Ga", "Ga", "Ga", "Ga", "Ga", "Ga", "Ga", "Nb", "Nb", "Nb", "Ga", "Ga", "Ga", "Ga", "Ga", "Ga", "Ga", "Ga", "Ga", "Nb", "Nb", "Nb"], "cartesian_positions_angstrom": [[-4.204, 3.262, -16.082], [-6.728, 4.63, -16.053], [-14.481, 3.32, -16.083], [-1.594, 1.898, -16.103], [-1.584, 4.658, -16.06], [-11.872, 1.946, -16.064], [-9.288, 3.224, -15.985], [-6.69, 1.871, -15.996], [-11.836, 4.682, -16.036], [-4.125, 0.543, -16.051], [-14.393, 0.587, -16.054], [-9.229, 0.519, -15.942], [-2.734, 3.3, -13.947], [-5.25, 4.622, -13.861], [-0.202, 2.045, -13.888], [-0.194, 4.796, -13.711], [-5.214, 1.895, -13.761], [-10.455, 4.593, -13.793], [-10.498, 1.854, -13.768], [-12.984, 3.281, -13.909], [-7.831, 3.143, -13.712], [-2.737, 0.588, -13.475], [-7.82, 0.437, -13.405], [-13.081, 0.61, -13.517], [-3.964, 4.158, -11.627], [-1.95, 2.833, -11.509], [-9.635, 2.632, -11.53], [-11.535, 4.016, -11.588], [-5.871, 2.768, -11.505], [-15.411, 4.179, -11.352], [-13.59, 2.735, -11.462], [-7.809, 4.085, -11.348], [-1.989, 1.42, -9.642], [-3.877, 0.036, -9.685], [-5.83, 1.361, -9.632], [-15.427, 5.557, -9.512], [-11.593, 5.416, -9.68], [-9.659, 1.323, -9.606], [-7.739, 0.021, -9.507], [-13.464, 1.377, -9.585], [-1.966, 2.758, -7.705], [-3.881, 4.118, -7.735], [-5.781, 2.724, -7.703], [-0.029, 4.102, -7.67], [-9.658, 2.712, -7.697], [-11.558, 4.097, -7.714], [-13.476, 2.753, -7.682], [-7.72, 4.045, -7.649], [-13.476, 1.368, -5.773], [-9.636, 1.361, -5.769], [-5.778, 1.364, -5.776], [-1.946, 1.376, -5.784], [-11.554, 0.004, -5.777], [-7.708, 0.007, -5.759], [-3.862, 0.003, -5.78], [-0.02, 0.015, -5.754], [-11.539, 4.08, -3.846], [-7.693, 4.08, -3.846], [-3.846, 4.08, -3.846], [0.0, 4.08, -3.846], [-9.616, 2.72, -3.846], [-5.77, 2.72, -3.846], [-1.923, 2.72, -3.846], [-13.462, 2.72, -3.846], [-9.616, 1.36, -1.923], [-5.77, 1.36, -1.923], [-1.923, 1.36, -1.923], [-13.462, 1.36, -1.923], [-7.693, 0.0, -1.923], [-3.846, 0.0, -1.923], [0.0, 0.0, -1.923], [-11.539, 0.0, -1.923], [-7.693, 4.08, 0.0], [-3.846, 4.08, 0.0], [0.0, 4.08, 0.0], [-11.539, 4.08, 0.0], [-5.77, 2.72, 0.0], [-1.923, 2.72, 0.0], [-13.462, 2.72, 0.0], [-9.616, 2.72, 0.0], [-5.77, 1.36, 1.923], [-1.923, 1.36, 1.923], [-13.462, 1.36, 1.923], [-9.616, 1.36, 1.923], [-3.846, 0.0, 1.923], [0.0, 0.0, 1.923], [-11.539, 0.0, 1.923], [-7.693, 0.0, 1.923], [-3.846, 4.08, 3.846], [0.0, 4.08, 3.846], [-11.539, 4.08, 3.846], [-7.693, 4.08, 3.846], [-1.923, 2.72, 3.846], [-13.462, 2.72, 3.846], [-9.616, 2.72, 3.846], [-5.77, 2.72, 3.846], [-1.901, 1.365, 5.768], [-13.433, 1.377, 5.787], [-9.604, 1.364, 5.776], [-5.744, 1.36, 5.767], [0.028, 0.013, 5.757], [-11.519, 0.0, 5.783], [-7.673, 0.007, 5.758], [-3.826, 0.004, 5.773], [-7.658, 4.045, 7.646], [-1.897, 2.753, 7.672], [-3.818, 4.093, 7.705], [-5.72, 2.712, 7.692], [-15.345, 4.1, 7.674], [-9.595, 2.724, 7.704], [-11.498, 4.116, 7.738], [-13.412, 2.751, 7.716], [-1.908, 1.367, 9.565], [-7.632, 0.024, 9.501], [-5.713, 1.326, 9.601], [-3.783, 5.416, 9.663], [0.052, 5.545, 9.527], [-9.542, 1.362, 9.632], [-11.496, 0.036, 9.687], [-13.389, 1.417, 9.66], [-7.545, 4.092, 11.342], [-1.799, 2.724, 11.438], [0.023, 4.166, 11.373], [-9.486, 2.776, 11.499], [-5.727, 2.63, 11.529], [-3.834, 4.019, 11.569], [-13.425, 2.83, 11.531], [-11.396, 4.163, 11.63], [-2.235, 0.651, 13.5], [-7.508, 0.458, 13.395], [-12.577, 0.61, 13.465], [-2.327, 3.326, 13.884], [-7.5, 3.166, 13.709], [-4.825, 1.886, 13.763], [-4.866, 4.63, 13.777], [-15.11, 4.827, 13.715], [-10.108, 1.915, 13.764], [-10.073, 4.644, 13.862], [-15.11, 2.063, 13.878], [-12.585, 3.327, 13.948], [-6.091, 0.545, 15.933], [-0.929, 0.622, 16.041], [-11.193, 0.573, 16.047], [-3.482, 4.713, 16.021], [-8.63, 1.899, 15.995], [-6.032, 3.252, 15.975], [-3.446, 1.982, 16.051], [-13.73, 4.685, 16.06], [-8.592, 4.657, 16.049], [-13.725, 1.929, 16.096], [-0.832, 3.355, 16.066], [-11.117, 3.292, 16.081], [-7.234, 1.957, 18.298], [-12.349, 1.963, 18.362], [-2.097, 1.98, 18.326], [-7.227, 4.656, 18.303], [-12.354, 4.661, 18.355], [-2.093, 4.695, 18.315], [-9.789, 0.582, 18.301], [-14.899, 0.608, 18.324], [-4.68, 0.603, 18.238], [-4.669, 3.326, 18.293], [-9.772, 3.301, 18.357], [-14.9, 3.328, 18.383], [-5.825, 4.687, 20.569], [-10.937, 4.678, 20.634], [-0.692, 4.701, 20.599], [-5.818, 1.944, 20.578], [-10.947, 1.938, 20.627], [-0.695, 1.976, 20.61], [-8.38, 3.308, 20.629], [-13.492, 3.322, 20.686], [-3.274, 3.331, 20.601], [-3.277, 0.611, 20.542], [-8.402, 0.587, 20.577], [-13.506, 0.604, 20.632]]}}, {"contact_face": "(001)", "contact_strains_percent": [1.5, -4.3], "area_angstrom2": 83.7, "formula": "Ga58Nb24Si104", "electron_barrier_eV": 0.51, "hole_barrier_eV": 0.61, "interface_energy_J_per_m2": 0.95, "k_mesh": [6, 2, 1], "largest_force_eV_per_angstrom": 0.076, "relaxation_settled": true, "thickest_mixed_layer_angstrom": 1.8, "contact_atoms": 82, "contact_atoms_over_3.6_angstrom_from_the_semiconductors": 56, "structure_from_the_learned_potential": {"lattice_angstrom": [[0.0, 5.44, 0.0], [-15.386, 0.0, 0.0], [-3.173, 2.609, 40.428]], "species": ["Ga", "Ga", "Ga", "Ga", "Ga", "Ga", "Ga", "Ga", "Ga", "Ga", "Ga", "Ga", "Nb", "Nb", "Nb", "Nb", "Nb", "Nb", "Ga", "Si", "Ga", "Ga", "Ga", "Si", "Si", "Si", "Si", "Si", "Si", "Si", "Ga", "Si", "Si", "Si", "Si", "Si", "Si", "Si", "Si", "Si", "Si", "Si", "Si", "Si", "Si", "Si", "Si", "Si", "Si", "Si", "Si", "Si", "Si", "Si", "Si", "Si", "Si", "Si", "Si", "Si", "Si", "Si", "Si", "Si", "Si", "Si", "Si", "Si", "Si", "Si", "Si", "Si", "Si", "Si", "Si", "Si", "Si", "Si", "Si", "Si", "Si", "Si", "Si", "Si", "Si", "Si", "Si", "Si", "Si", "Si", "Si", "Si", "Si", "Si", "Si", "Si", "Si", "Si", "Si", "Si", "Si", "Si", "Si", "Si", "Si", "Si", "Si", "Si", "Si", "Si", "Si", "Si", "Si", "Si", "Si", "Si", "Si", "Si", "Si", "Si", "Si", "Si", "Si", "Si", "Si", "Si", "Si", "Ga", "Ga", "Ga", "Ga", "Nb", "Nb", "Nb", "Nb", "Nb", "Ga", "Nb", "Ga", "Ga", "Ga", "Ga", "Ga", "Ga", "Ga", "Ga", "Ga", "Ga", "Ga", "Ga", "Nb", "Ga", "Nb", "Ga", "Nb", "Ga", "Nb", "Ga", "Nb", "Ga", "Nb", "Ga", "Ga", "Ga", "Ga", "Ga", "Ga", "Ga", "Ga", "Ga", "Ga", "Ga", "Ga", "Ga", "Nb", "Ga", "Nb", "Ga", "Nb", "Ga", "Nb", "Ga", "Nb", "Ga", "Nb", "Ga"], "cartesian_positions_angstrom": [[-4.979, 4.72, -15.883], [-4.981, 1.994, -15.88], [-2.409, 2.017, -15.868], [-2.409, 4.713, -15.856], [-15.214, 4.812, -15.818], [-7.568, 4.785, -15.817], [-12.648, 4.891, -15.788], [-7.57, 2.032, -15.794], [-10.122, 4.877, -15.779], [-12.651, 2.18, -15.78], [-15.222, 2.099, -15.77], [-10.124, 2.169, -15.771], [-1.213, 0.626, -13.737], [-3.731, 3.286, -13.744], [-6.15, 0.552, -13.704], [-11.375, 0.852, -13.683], [-13.803, 3.617, -13.609], [-8.994, 3.58, -13.586], [-6.398, 3.222, -13.531], [-3.664, 0.451, -13.356], [-13.976, 0.888, -13.331], [-1.093, 3.327, -13.347], [-8.767, 0.837, -13.212], [-11.438, 4.41, -11.96], [-15.264, 4.784, -11.838], [-2.448, 1.891, -11.788], [-4.986, 1.926, -11.752], [-7.496, 4.631, -11.72], [-12.645, 2.301, -11.709], [-10.235, 2.301, -11.697], [-4.913, 4.513, -11.512], [-11.505, 5.298, -9.663], [-13.337, 1.335, -9.647], [-15.354, 0.084, -9.64], [-7.674, 0.152, -9.616], [-9.69, 1.356, -9.609], [-1.988, 1.298, -9.577], [-5.689, 1.445, -9.52], [-3.916, 5.37, -9.465], [-15.354, 4.074, -7.755], [-7.71, 4.139, -7.729], [-13.432, 2.703, -7.721], [-1.916, 2.728, -7.705], [-9.614, 2.734, -7.703], [-11.531, 4.056, -7.692], [-5.79, 2.797, -7.64], [-3.84, 4.05, -7.58], [-13.462, 1.357, -5.783], [-9.613, 1.371, -5.776], [-5.788, 1.363, -5.769], [-1.892, 1.362, -5.776], [-11.535, 0.004, -5.781], [-7.707, 0.003, -5.767], [-3.837, 0.036, -5.734], [0.015, -0.022, -5.792], [-11.539, 4.08, -3.846], [-7.693, 4.08, -3.846], [-3.846, 4.08, -3.846], [0.0, 4.08, -3.846], [-9.616, 2.72, -3.846], [-5.77, 2.72, -3.846], [-1.923, 2.72, -3.846], [-13.462, 2.72, -3.846], [-9.616, 1.36, -1.923], [-5.77, 1.36, -1.923], [-1.923, 1.36, -1.923], [-13.462, 1.36, -1.923], [-7.693, 0.0, -1.923], [-3.846, 0.0, -1.923], [0.0, 0.0, -1.923], [-11.539, 0.0, -1.923], [-7.693, 4.08, 0.0], [-3.846, 4.08, 0.0], [0.0, 4.08, 0.0], [-11.539, 4.08, 0.0], [-5.77, 2.72, 0.0], [-1.923, 2.72, 0.0], [-13.462, 2.72, 0.0], [-9.616, 2.72, 0.0], [-5.77, 1.36, 1.923], [-1.923, 1.36, 1.923], [-13.462, 1.36, 1.923], [-9.616, 1.36, 1.923], [-3.846, 0.0, 1.923], [0.0, 0.0, 1.923], [-11.539, 0.0, 1.923], [-7.693, 0.0, 1.923], [-3.846, 4.08, 3.846], [0.0, 4.08, 3.846], [-11.539, 4.08, 3.846], [-7.693, 4.08, 3.846], [-1.923, 2.72, 3.846], [-13.462, 2.72, 3.846], [-9.616, 2.72, 3.846], [-5.77, 2.72, 3.846], [-1.918, 1.334, 5.758], [-13.461, 1.384, 5.793], [-9.619, 1.358, 5.779], [-5.786, 1.353, 5.76], [0.016, -0.003, 5.776], [-11.548, 0.008, 5.778], [-7.698, -0.007, 5.768], [-3.864, -0.0, 5.762], [-3.875, 4.002, 7.623], [-1.934, 2.738, 7.638], [-9.616, 2.748, 7.684], [-7.698, 4.07, 7.689], [-15.403, 4.083, 7.711], [-11.519, 4.098, 7.709], [-5.798, 2.666, 7.71], [-13.448, 2.739, 7.748], [-3.801, 5.349, 9.5], [-2.04, 1.428, 9.563], [-0.08, 0.077, 9.584], [-7.776, 0.01, 9.589], [-5.765, 1.214, 9.588], [-13.44, 1.28, 9.62], [-11.425, 0.02, 9.633], [-9.594, 1.5, 9.65], [-3.054, 2.258, 11.616], [-8.295, 4.477, 11.664], [-5.507, 2.228, 11.666], [-3.174, 4.712, 11.694], [-10.701, 4.481, 11.681], [-0.399, 4.803, 11.768], [-13.285, 1.98, 11.822], [-9.499, 2.371, 11.949], [-6.822, 0.518, 13.127], [-1.678, 0.859, 13.286], [-11.982, 0.442, 13.315], [-14.511, 3.392, 13.361], [-7.042, 3.208, 13.552], [-11.824, 3.151, 13.595], [-4.244, 0.766, 13.638], [-1.795, 3.501, 13.652], [-9.407, 0.485, 13.657], [-4.454, 3.521, 13.673], [-14.562, 0.657, 13.711], [-8.166, 4.608, 15.741], [-8.167, 1.904, 15.74], [-10.69, 4.594, 15.756], [-13.254, 4.666, 15.759], [-0.444, 2.057, 15.783], [-5.623, 4.748, 15.771], [-10.686, 1.883, 15.772], [-5.614, 1.971, 15.79], [-13.25, 1.956, 15.797], [-0.444, 4.755, 15.817], [-3.017, 2.033, 15.825], [-3.016, 4.777, 15.827], [-11.988, 0.581, 18.008], [-9.428, 0.57, 17.915], [-9.428, 3.289, 18.032], [-6.876, 3.302, 17.91], [-1.739, 0.658, 18.02], [-14.554, 0.631, 17.971], [-14.555, 3.351, 18.011], [-11.989, 3.306, 17.925], [-6.865, 0.579, 17.999], [-4.304, 0.634, 18.004], [-4.309, 3.355, 18.001], [-1.736, 3.373, 17.992], [-10.717, 1.944, 20.193], [-10.716, 4.669, 20.192], [-8.152, 4.651, 20.179], [-8.153, 1.934, 20.18], [-0.45, 2.002, 20.211], [-0.45, 4.725, 20.21], [-13.274, 4.7, 20.202], [-13.273, 1.982, 20.202], [-5.586, 1.96, 20.184], [-5.585, 4.668, 20.188], [-3.015, 4.714, 20.208], [-3.014, 1.991, 20.212], [-14.559, 0.645, 22.367], [-12.006, 0.622, 22.479], [-11.997, 3.343, 22.396], [-9.436, 3.292, 22.403], [-4.298, 0.597, 22.382], [-1.731, 0.645, 22.498], [-1.736, 3.37, 22.396], [-14.559, 3.366, 22.482], [-9.442, 0.568, 22.385], [-6.87, 0.566, 22.394], [-6.868, 3.283, 22.357], [-4.3, 3.32, 22.439]]}, "structure_relaxed_in_r2scan": {"lattice_angstrom": [[0.0, 5.44, 0.0], [-15.386, 0.0, 0.0], [-3.176, 2.611, 40.454]], "species": ["Ga", "Ga", "Ga", "Ga", "Ga", "Ga", "Ga", "Ga", "Ga", "Ga", "Ga", "Ga", "Nb", "Nb", "Nb", "Nb", "Nb", "Nb", "Ga", "Si", "Ga", "Ga", "Ga", "Si", "Si", "Si", "Si", "Si", "Si", "Si", "Ga", "Si", "Si", "Si", "Si", "Si", "Si", "Si", "Si", "Si", "Si", "Si", "Si", "Si", "Si", "Si", "Si", "Si", "Si", "Si", "Si", "Si", "Si", "Si", "Si", "Si", "Si", "Si", "Si", "Si", "Si", "Si", "Si", "Si", "Si", "Si", "Si", "Si", "Si", "Si", "Si", "Si", "Si", "Si", "Si", "Si", "Si", "Si", "Si", "Si", "Si", "Si", "Si", "Si", "Si", "Si", "Si", "Si", "Si", "Si", "Si", "Si", "Si", "Si", "Si", "Si", "Si", "Si", "Si", "Si", "Si", "Si", "Si", "Si", "Si", "Si", "Si", "Si", "Si", "Si", "Si", "Si", "Si", "Si", "Si", "Si", "Si", "Si", "Si", "Si", "Si", "Si", "Si", "Si", "Si", "Si", "Si", "Ga", "Ga", "Ga", "Ga", "Nb", "Nb", "Nb", "Nb", "Nb", "Ga", "Nb", "Ga", "Ga", "Ga", "Ga", "Ga", "Ga", "Ga", "Ga", "Ga", "Ga", "Ga", "Ga", "Nb", "Ga", "Nb", "Ga", "Nb", "Ga", "Nb", "Ga", "Nb", "Ga", "Nb", "Ga", "Ga", "Ga", "Ga", "Ga", "Ga", "Ga", "Ga", "Ga", "Ga", "Ga", "Ga", "Ga", "Nb", "Ga", "Nb", "Ga", "Nb", "Ga", "Nb", "Ga", "Nb", "Ga", "Nb", "Ga"], "cartesian_positions_angstrom": [[-4.966, 4.768, -15.884], [-4.981, 2.033, -15.883], [-2.393, 2.037, -15.872], [-2.404, 4.743, -15.873], [-15.214, 4.801, -15.83], [-7.571, 4.791, -15.826], [-12.654, 4.871, -15.773], [-7.562, 2.039, -15.826], [-10.127, 4.848, -15.762], [-12.649, 2.166, -15.759], [-15.216, 2.081, -15.797], [-10.111, 2.151, -15.746], [-1.19, 0.648, -13.756], [-3.72, 3.295, -13.761], [-6.157, 0.58, -13.711], [-11.372, 0.846, -13.68], [-13.836, 3.601, -13.612], [-8.953, 3.574, -13.589], [-6.365, 3.258, -13.567], [-3.647, 0.456, -13.285], [-13.967, 0.874, -13.31], [-1.12, 3.341, -13.303], [-8.77, 0.826, -13.187], [-11.455, 4.39, -11.943], [-15.264, 4.791, -11.819], [-2.443, 1.881, -11.767], [-4.982, 1.906, -11.739], [-7.474, 4.606, -11.708], [-12.649, 2.312, -11.71], [-10.234, 2.326, -11.701], [-4.889, 4.465, -11.515], [-11.513, 5.308, -9.671], [-13.346, 1.345, -9.644], [-15.359, 0.075, -9.625], [-7.684, 0.152, -9.61], [-9.695, 1.369, -9.612], [-2.003, 1.278, -9.561], [-5.686, 1.416, -9.505], [-3.917, 5.333, -9.462], [-15.362, 4.064, -7.751], [-7.715, 4.137, -7.728], [-13.433, 2.707, -7.723], [-1.924, 2.714, -7.699], [-9.62, 2.738, -7.706], [-11.534, 4.067, -7.693], [-5.797, 2.785, -7.634], [-3.848, 4.032, -7.572], [-13.466, 1.358, -5.784], [-9.615, 1.374, -5.778], [-5.794, 1.354, -5.764], [-1.891, 1.356, -5.771], [-11.538, 0.008, -5.78], [-7.712, 0.001, -5.767], [-3.837, 0.033, -5.737], [0.013, -0.028, -5.795], [-11.539, 4.08, -3.846], [-7.693, 4.08, -3.846], [-3.846, 4.08, -3.846], [0.0, 4.08, -3.846], [-9.616, 2.72, -3.846], [-5.77, 2.72, -3.846], [-1.923, 2.72, -3.846], [-13.462, 2.72, -3.846], [-9.616, 1.36, -1.923], [-5.77, 1.36, -1.923], [-1.923, 1.36, -1.923], [-13.462, 1.36, -1.923], [-7.693, 0.0, -1.923], [-3.846, 0.0, -1.923], [0.0, 0.0, -1.923], [-11.539, 0.0, -1.923], [-7.693, 4.08, 0.0], [-3.846, 4.08, 0.0], [0.0, 4.08, 0.0], [-11.539, 4.08, 0.0], [-5.77, 2.72, 0.0], [-1.923, 2.72, 0.0], [-13.462, 2.72, 0.0], [-9.616, 2.72, 0.0], [-5.77, 1.36, 1.923], [-1.923, 1.36, 1.923], [-13.462, 1.36, 1.923], [-9.616, 1.36, 1.923], [-3.846, 0.0, 1.923], [0.0, 0.0, 1.923], [-11.539, 0.0, 1.923], [-7.693, 0.0, 1.923], [-3.846, 4.08, 3.846], [0.0, 4.08, 3.846], [-11.539, 4.08, 3.846], [-7.693, 4.08, 3.846], [-1.923, 2.72, 3.846], [-13.462, 2.72, 3.846], [-9.616, 2.72, 3.846], [-5.77, 2.72, 3.846], [-1.917, 1.336, 5.76], [-13.461, 1.389, 5.794], [-9.616, 1.352, 5.776], [-5.789, 1.356, 5.759], [0.02, 0.002, 5.771], [-11.548, 0.008, 5.779], [-7.695, -0.011, 5.77], [-3.867, 0.009, 5.757], [-3.877, 4.014, 7.616], [-1.935, 2.757, 7.628], [-9.614, 2.736, 7.684], [-7.698, 4.066, 7.692], [-15.404, 4.093, 7.703], [-11.514, 4.092, 7.709], [-5.796, 2.666, 7.709], [-13.449, 2.746, 7.742], [-3.784, 5.369, 9.486], [-2.037, 1.464, 9.554], [-0.092, 0.088, 9.569], [-7.771, -0.003, 9.593], [-5.764, 1.218, 9.586], [-13.442, 1.286, 9.601], [-11.43, 0.009, 9.626], [-9.596, 1.486, 9.655], [-3.037, 2.268, 11.614], [-8.298, 4.466, 11.671], [-5.499, 2.249, 11.656], [-3.184, 4.729, 11.689], [-10.713, 4.466, 11.676], [-0.371, 4.813, 11.748], [-13.292, 1.977, 11.792], [-9.507, 2.4, 11.922], [-6.833, 0.529, 13.145], [-1.655, 0.859, 13.306], [-11.972, 0.465, 13.283], [-14.55, 3.36, 13.316], [-7.012, 3.216, 13.551], [-11.879, 3.174, 13.592], [-4.245, 0.774, 13.61], [-1.808, 3.517, 13.656], [-9.411, 0.496, 13.647], [-4.45, 3.521, 13.687], [-14.532, 0.618, 13.714], [-8.165, 4.628, 15.71], [-8.181, 1.937, 15.721], [-10.695, 4.608, 15.732], [-13.252, 4.67, 15.779], [-0.443, 2.027, 15.791], [-5.628, 4.732, 15.805], [-10.699, 1.903, 15.746], [-5.628, 1.96, 15.788], [-13.254, 1.949, 15.801], [-0.432, 4.741, 15.819], [-3.007, 2.001, 15.827], [-3.015, 4.756, 15.822], [-11.99, 0.602, 18.024], [-9.428, 0.587, 17.86], [-9.43, 3.311, 18.013], [-6.878, 3.323, 17.929], [-1.738, 0.62, 18.022], [-14.552, 0.62, 17.992], [-14.556, 3.338, 18.023], [-11.988, 3.323, 17.934], [-6.862, 0.605, 17.998], [-4.302, 0.62, 18.0], [-4.308, 3.338, 17.994], [-1.735, 3.34, 18.003], [-10.717, 1.948, 20.189], [-10.717, 4.683, 20.195], [-8.156, 4.677, 20.183], [-8.158, 1.952, 20.181], [-0.447, 1.99, 20.226], [-0.446, 4.702, 20.227], [-13.277, 4.69, 20.22], [-13.276, 1.982, 20.223], [-5.585, 1.971, 20.198], [-5.584, 4.681, 20.188], [-3.012, 4.697, 20.213], [-3.014, 1.974, 20.207], [-14.56, 0.631, 22.399], [-12.006, 0.608, 22.476], [-11.994, 3.327, 22.4], [-9.436, 3.318, 22.406], [-4.299, 0.599, 22.379], [-1.73, 0.614, 22.506], [-1.735, 3.334, 22.393], [-14.557, 3.354, 22.558], [-9.438, 0.602, 22.391], [-6.867, 0.6, 22.402], [-6.866, 3.321, 22.358], [-4.294, 3.32, 22.45]]}}, {"contact_face": "(001)", "contact_strains_percent": [1.5, -4.3], "area_angstrom2": 83.7, "formula": "Ga60Nb24Si104", "electron_barrier_eV": 0.31, "hole_barrier_eV": 0.81, "interface_energy_J_per_m2": 1.15, "k_mesh": [4, 4, 1], "largest_force_eV_per_angstrom": 0.093, "relaxation_settled": true, "thickest_mixed_layer_angstrom": 0.0, "contact_atoms": 84, "contact_atoms_over_3.6_angstrom_from_the_semiconductors": 60, "structure_from_the_learned_potential": {"lattice_angstrom": [[7.693, 0.0, 0.0], [0.0, 10.879, 0.0], [-1.959, 1.798, 40.515]], "species": ["Ga", "Ga", "Ga", "Ga", "Ga", "Ga", "Ga", "Ga", "Ga", "Ga", "Ga", "Ga", "Nb", "Nb", "Nb", "Nb", "Ga", "Ga", "Nb", "Nb", "Ga", "Ga", "Ga", "Ga", "Si", "Si", "Si", "Si", "Si", "Si", "Si", "Si", "Si", "Si", "Si", "Si", "Si", "Si", "Si", "Si", "Si", "Si", "Si", "Si", "Si", "Si", "Si", "Si", "Si", "Si", "Si", "Si", "Si", "Si", "Si", "Si", "Si", "Si", "Si", "Si", "Si", "Si", "Si", "Si", "Si", "Si", "Si", "Si", "Si", "Si", "Si", "Si", "Si", "Si", "Si", "Si", "Si", "Si", "Si", "Si", "Si", "Si", "Si", "Si", "Si", "Si", "Si", "Si", "Si", "Si", "Si", "Si", "Si", "Si", "Si", "Si", "Si", "Si", "Si", "Si", "Si", "Si", "Si", "Si", "Si", "Si", "Si", "Si", "Si", "Si", "Si", "Si", "Si", "Si", "Si", "Si", "Si", "Si", "Si", "Si", "Si", "Si", "Si", "Si", "Si", "Si", "Si", "Si", "Ga", "Ga", "Ga", "Ga", "Ga", "Ga", "Nb", "Nb", "Nb", "Nb", "Nb", "Nb", "Ga", "Ga", "Ga", "Ga", "Ga", "Ga", "Ga", "Ga", "Ga", "Ga", "Ga", "Ga", "Ga", "Ga", "Ga", "Ga", "Ga", "Ga", "Nb", "Nb", "Nb", "Nb", "Nb", "Nb", "Ga", "Ga", "Ga", "Ga", "Ga", "Ga", "Ga", "Ga", "Ga", "Ga", "Ga", "Ga", "Ga", "Ga", "Ga", "Ga", "Ga", "Ga", "Nb", "Nb", "Nb", "Nb", "Nb", "Nb"], "cartesian_positions_angstrom": [[0.959, 9.734, -15.882], [4.806, 9.734, -15.882], [4.844, 2.52, -15.878], [0.997, 2.52, -15.878], [6.747, 0.689, -15.874], [2.901, 0.689, -15.874], [6.73, 7.895, -15.848], [2.883, 7.895, -15.848], [6.768, 4.356, -15.847], [2.922, 4.356, -15.847], [4.826, 6.126, -15.815], [0.98, 6.126, -15.815], [0.979, 0.686, -13.709], [4.826, 0.686, -13.709], [4.777, 7.931, -13.708], [0.93, 7.931, -13.708], [6.711, 9.788, -13.687], [2.865, 9.788, -13.688], [4.874, 4.322, -13.702], [1.027, 4.322, -13.702], [6.788, 2.459, -13.67], [2.942, 2.459, -13.67], [2.902, 6.129, -13.071], [6.749, 6.129, -13.071], [5.126, 2.454, -11.657], [1.28, 2.454, -11.657], [4.498, 9.789, -11.653], [0.651, 9.789, -11.653], [7.143, 4.085, -11.529], [3.296, 4.085, -11.529], [2.494, 8.172, -11.525], [6.34, 8.172, -11.525], [1.914, 1.382, -9.625], [5.76, 1.382, -9.625], [7.67, 5.437, -9.631], [5.805, 6.817, -9.631], [1.958, 6.818, -9.631], [3.824, 5.437, -9.631], [3.882, 10.874, -9.622], [0.036, 10.874, -9.622], [1.899, 8.159, -7.694], [5.808, 2.736, -7.699], [5.745, 8.159, -7.694], [1.962, 2.736, -7.699], [0.038, 4.092, -7.696], [3.884, 4.092, -7.696], [3.822, 9.515, -7.699], [7.668, 9.515, -7.699], [5.772, 6.802, -5.769], [5.775, 1.364, -5.778], [1.926, 6.801, -5.769], [1.929, 1.365, -5.778], [0.001, 0.002, -5.775], [0.005, 5.444, -5.767], [3.847, 0.002, -5.775], [3.852, 5.444, -5.767], [0.0, 9.519, -3.846], [0.0, 4.08, -3.846], [3.846, 9.519, -3.846], [3.846, 4.08, -3.846], [1.923, 2.72, -3.846], [1.923, 8.159, -3.846], [5.77, 2.72, -3.846], [5.77, 8.159, -3.846], [1.923, 1.36, -1.923], [1.923, 6.8, -1.923], [5.77, 1.36, -1.923], [5.77, 6.8, -1.923], [3.846, 5.44, -1.923], [3.846, 0.0, -1.923], [0.0, 5.44, -1.923], [0.0, 0.0, -1.923], [3.846, 4.08, 0.0], [3.846, 9.519, 0.0], [0.0, 4.08, 0.0], [0.0, 9.519, 0.0], [5.77, 8.159, 0.0], [5.77, 2.72, 0.0], [1.923, 8.159, 0.0], [1.923, 2.72, 0.0], [5.77, 6.8, 1.923], [5.77, 1.36, 1.923], [1.923, 6.8, 1.923], [1.923, 1.36, 1.923], [0.0, 0.0, 1.923], [0.0, 5.44, 1.923], [3.846, 0.0, 1.923], [3.846, 5.44, 1.923], [0.0, 9.519, 3.846], [0.0, 4.08, 3.846], [3.846, 9.519, 3.846], [3.846, 4.08, 3.846], [1.923, 2.72, 3.846], [1.923, 8.159, 3.846], [5.77, 2.72, 3.846], [5.77, 8.159, 3.846], [1.922, 1.359, 5.777], [1.918, 6.796, 5.767], [5.769, 1.36, 5.777], [5.764, 6.796, 5.767], [3.844, 5.438, 5.769], [3.841, -0.002, 5.777], [-0.002, 5.439, 5.769], [-0.006, -0.003, 5.777], [3.808, 9.504, 7.696], [7.654, 9.504, 7.697], [3.872, 4.08, 7.694], [5.796, 2.724, 7.701], [0.025, 4.08, 7.694], [1.949, 2.724, 7.701], [5.731, 8.149, 7.693], [1.885, 8.149, 7.693], [3.859, 10.856, 9.623], [0.013, 10.857, 9.623], [5.737, 1.365, 9.625], [1.942, 6.802, 9.625], [5.788, 6.802, 9.625], [3.806, 5.422, 9.629], [1.89, 1.365, 9.625], [7.653, 5.422, 9.629], [3.259, 4.069, 11.521], [7.106, 4.069, 11.521], [6.33, 8.146, 11.523], [2.483, 8.146, 11.523], [4.492, 9.77, 11.646], [0.646, 9.77, 11.646], [1.246, 2.442, 11.649], [5.092, 2.442, 11.649], [2.872, 6.11, 13.068], [6.718, 6.11, 13.068], [2.911, 2.443, 13.667], [6.758, 2.443, 13.667], [2.834, 9.775, 13.675], [6.68, 9.775, 13.675], [1.0, 4.304, 13.69], [4.846, 4.304, 13.69], [4.742, 7.916, 13.694], [0.896, 7.916, 13.694], [4.795, 0.67, 13.702], [0.948, 0.67, 13.702], [4.791, 6.11, 15.801], [0.945, 6.11, 15.801], [2.887, 4.342, 15.832], [6.734, 4.342, 15.832], [2.848, 7.88, 15.834], [6.695, 7.88, 15.834], [2.868, 0.673, 15.862], [6.714, 0.673, 15.862], [0.963, 2.504, 15.866], [4.809, 2.504, 15.866], [4.773, 9.718, 15.868], [0.926, 9.718, 15.868], [0.945, 0.671, 18.048], [0.943, 7.918, 18.016], [0.948, 4.305, 18.013], [4.792, 0.671, 18.048], [4.79, 7.918, 18.016], [4.794, 4.305, 18.013], [6.717, 2.49, 18.061], [6.711, 9.734, 18.061], [6.714, 6.111, 18.069], [2.87, 2.49, 18.061], [2.865, 9.734, 18.061], [2.867, 6.111, 18.069], [0.943, 2.49, 20.246], [0.941, 9.732, 20.25], [0.943, 6.113, 20.25], [4.79, 2.49, 20.246], [4.787, 9.732, 20.25], [4.79, 6.113, 20.25], [6.711, 0.667, 20.254], [6.712, 7.923, 20.252], [6.714, 4.304, 20.251], [2.865, 0.667, 20.254], [2.865, 7.923, 20.252], [2.867, 4.304, 20.251], [6.714, 2.485, 22.456], [6.712, 9.73, 22.49], [6.716, 6.117, 22.489], [2.868, 2.485, 22.456], [2.865, 9.73, 22.49], [2.87, 6.117, 22.489], [4.792, 4.302, 22.444], [4.787, 0.668, 22.441], [4.789, 7.924, 22.435], [0.946, 4.302, 22.444], [0.941, 0.668, 22.441], [0.943, 7.924, 22.435]]}, "structure_relaxed_in_r2scan": {"lattice_angstrom": [[7.693, 0.0, 0.0], [0.0, 10.879, 0.0], [-1.939, 1.796, 40.487]], "species": ["Ga", "Ga", "Ga", "Ga", "Ga", "Ga", "Ga", "Ga", "Ga", "Ga", "Ga", "Ga", "Nb", "Nb", "Nb", "Nb", "Ga", "Ga", "Nb", "Nb", "Ga", "Ga", "Ga", "Ga", "Si", "Si", "Si", "Si", "Si", "Si", "Si", "Si", "Si", "Si", "Si", "Si", "Si", "Si", "Si", "Si", "Si", "Si", "Si", "Si", "Si", "Si", "Si", "Si", "Si", "Si", "Si", "Si", "Si", "Si", "Si", "Si", "Si", "Si", "Si", "Si", "Si", "Si", "Si", "Si", "Si", "Si", "Si", "Si", "Si", "Si", "Si", "Si", "Si", "Si", "Si", "Si", "Si", "Si", "Si", "Si", "Si", "Si", "Si", "Si", "Si", "Si", "Si", "Si", "Si", "Si", "Si", "Si", "Si", "Si", "Si", "Si", "Si", "Si", "Si", "Si", "Si", "Si", "Si", "Si", "Si", "Si", "Si", "Si", "Si", "Si", "Si", "Si", "Si", "Si", "Si", "Si", "Si", "Si", "Si", "Si", "Si", "Si", "Si", "Si", "Si", "Si", "Si", "Si", "Ga", "Ga", "Ga", "Ga", "Ga", "Ga", "Nb", "Nb", "Nb", "Nb", "Nb", "Nb", "Ga", "Ga", "Ga", "Ga", "Ga", "Ga", "Ga", "Ga", "Ga", "Ga", "Ga", "Ga", "Ga", "Ga", "Ga", "Ga", "Ga", "Ga", "Nb", "Nb", "Nb", "Nb", "Nb", "Nb", "Ga", "Ga", "Ga", "Ga", "Ga", "Ga", "Ga", "Ga", "Ga", "Ga", "Ga", "Ga", "Ga", "Ga", "Ga", "Ga", "Ga", "Ga", "Nb", "Nb", "Nb", "Nb", "Nb", "Nb"], "cartesian_positions_angstrom": [[0.944, 9.736, -15.849], [4.791, 9.736, -15.849], [4.832, 2.522, -15.855], [0.986, 2.522, -15.855], [6.735, 0.689, -15.876], [2.888, 0.689, -15.876], [6.71, 7.89, -15.811], [2.864, 7.89, -15.811], [6.757, 4.369, -15.816], [2.911, 4.369, -15.816], [4.809, 6.13, -15.75], [0.963, 6.13, -15.75], [0.969, 0.692, -13.688], [4.816, 0.692, -13.688], [4.709, 7.973, -13.634], [0.863, 7.973, -13.634], [6.688, 9.828, -13.636], [2.842, 9.828, -13.636], [4.894, 4.289, -13.65], [1.047, 4.289, -13.65], [6.781, 2.439, -13.658], [2.935, 2.439, -13.658], [2.881, 6.125, -13.098], [6.728, 6.125, -13.098], [5.068, 2.373, -11.645], [1.221, 2.373, -11.645], [4.635, 9.885, -11.656], [0.789, 9.885, -11.656], [7.112, 4.042, -11.53], [3.266, 4.042, -11.53], [2.54, 8.19, -11.526], [6.387, 8.19, -11.526], [1.91, 1.374, -9.602], [5.756, 1.374, -9.602], [7.669, 5.423, -9.662], [5.812, 6.814, -9.66], [1.966, 6.814, -9.66], [3.823, 5.423, -9.662], [3.885, 10.852, -9.61], [0.039, 10.852, -9.61], [1.888, 8.142, -7.706], [5.82, 2.739, -7.694], [5.734, 8.142, -7.706], [1.974, 2.739, -7.694], [0.05, 4.095, -7.709], [3.897, 4.095, -7.709], [3.81, 9.498, -7.696], [7.657, 9.498, -7.695], [5.771, 6.797, -5.773], [5.776, 1.363, -5.778], [1.924, 6.797, -5.773], [1.93, 1.362, -5.778], [0.0, -0.003, -5.779], [0.008, 5.439, -5.773], [3.847, -0.003, -5.779], [3.854, 5.439, -5.773], [0.0, 9.519, -3.846], [0.0, 4.08, -3.846], [3.846, 9.519, -3.846], [3.846, 4.08, -3.846], [1.923, 2.72, -3.846], [1.923, 8.159, -3.846], [5.77, 2.72, -3.846], [5.77, 8.159, -3.846], [1.923, 1.36, -1.923], [1.923, 6.8, -1.923], [5.77, 1.36, -1.923], [5.77, 6.8, -1.923], [3.846, 5.44, -1.923], [3.846, 0.0, -1.923], [0.0, 5.44, -1.923], [0.0, 0.0, -1.923], [3.846, 4.08, 0.0], [3.846, 9.519, 0.0], [0.0, 4.08, 0.0], [0.0, 9.519, 0.0], [5.77, 8.159, 0.0], [5.77, 2.72, 0.0], [1.923, 8.159, 0.0], [1.923, 2.72, 0.0], [5.77, 6.8, 1.923], [5.77, 1.36, 1.923], [1.923, 6.8, 1.923], [1.923, 1.36, 1.923], [0.0, 0.0, 1.923], [0.0, 5.44, 1.923], [3.846, 0.0, 1.923], [3.846, 5.44, 1.923], [0.0, 9.519, 3.846], [0.0, 4.08, 3.846], [3.846, 9.519, 3.846], [3.846, 4.08, 3.846], [1.923, 2.72, 3.846], [1.923, 8.159, 3.846], [5.77, 2.72, 3.846], [5.77, 8.159, 3.846], [1.922, 1.362, 5.779], [1.915, 6.8, 5.773], [5.769, 1.363, 5.779], [5.762, 6.8, 5.773], [3.845, 5.442, 5.772], [3.839, -0.002, 5.776], [-0.001, 5.442, 5.772], [-0.008, -0.002, 5.776], [3.795, 9.5, 7.692], [7.641, 9.5, 7.692], [3.882, 4.097, 7.705], [5.806, 2.743, 7.694], [0.036, 4.097, 7.705], [1.959, 2.743, 7.694], [5.719, 8.145, 7.708], [1.872, 8.145, 7.708], [3.858, 10.866, 9.599], [0.012, 10.866, 9.599], [5.73, 1.386, 9.607], [1.946, 6.816, 9.66], [5.792, 6.816, 9.66], [3.803, 5.425, 9.658], [1.883, 1.386, 9.607], [7.649, 5.425, 9.658], [3.229, 4.048, 11.523], [7.075, 4.048, 11.523], [6.346, 8.198, 11.527], [2.5, 8.198, 11.527], [4.546, 9.867, 11.643], [0.7, 9.867, 11.643], [1.138, 2.355, 11.653], [4.984, 2.355, 11.653], [2.883, 6.116, 13.095], [6.73, 6.116, 13.095], [2.923, 2.414, 13.635], [6.77, 2.414, 13.635], [2.83, 9.802, 13.654], [6.677, 9.802, 13.654], [1.054, 4.269, 13.633], [4.9, 4.269, 13.633], [4.718, 7.951, 13.649], [0.872, 7.951, 13.649], [4.796, 0.669, 13.685], [0.949, 0.669, 13.685], [4.801, 6.111, 15.75], [0.954, 6.111, 15.75], [2.899, 4.351, 15.81], [6.745, 4.351, 15.81], [2.853, 7.872, 15.814], [6.699, 7.872, 15.814], [2.875, 0.672, 15.874], [6.722, 0.672, 15.874], [0.973, 2.504, 15.847], [4.819, 2.504, 15.847], [4.779, 9.719, 15.853], [0.932, 9.719, 15.853], [0.95, 0.672, 18.037], [0.95, 7.913, 18.01], [0.949, 4.312, 18.005], [4.796, 0.672, 18.037], [4.797, 7.913, 18.01], [4.796, 4.312, 18.005], [6.721, 2.494, 18.05], [6.718, 9.729, 18.05], [6.72, 6.112, 18.044], [2.874, 2.494, 18.05], [2.872, 9.729, 18.05], [2.874, 6.112, 18.044], [0.949, 2.494, 20.249], [0.95, 9.726, 20.252], [0.947, 6.117, 20.245], [4.795, 2.494, 20.249], [4.796, 9.726, 20.252], [4.793, 6.117, 20.245], [6.718, 0.666, 20.238], [6.72, 7.921, 20.242], [6.716, 4.313, 20.235], [2.872, 0.666, 20.238], [2.873, 7.921, 20.242], [2.87, 4.313, 20.235], [6.718, 2.487, 22.449], [6.718, 9.727, 22.481], [6.717, 6.125, 22.477], [2.871, 2.487, 22.449], [2.872, 9.727, 22.481], [2.871, 6.125, 22.477], [4.796, 4.309, 22.436], [4.794, 0.664, 22.436], [4.794, 7.926, 22.443], [0.95, 4.309, 22.436], [0.947, 0.664, 22.436], [0.948, 7.926, 22.443]]}}, {"contact_face": "(112)", "contact_strains_percent": [4.7, -2.9], "area_angstrom2": 83.7, "formula": "Ga54Nb18Si104", "electron_barrier_eV": 0.58, "hole_barrier_eV": 0.54, "interface_energy_J_per_m2": 1.24, "k_mesh": [4, 4, 1], "largest_force_eV_per_angstrom": 0.08, "relaxation_settled": true, "thickest_mixed_layer_angstrom": 0.0, "contact_atoms": 72, "contact_atoms_over_3.6_angstrom_from_the_semiconductors": 48, "structure_from_the_learned_potential": {"lattice_angstrom": [[-7.693, 0.0, 0.0], [-3.846, -10.879, 0.0], [-2.822, 2.772, 38.885]], "species": ["Ga", "Ga", "Ga", "Ga", "Ga", "Ga", "Ga", "Ga", "Ga", "Nb", "Nb", "Nb", "Ga", "Ga", "Nb", "Ga", "Ga", "Nb", "Nb", "Ga", "Ga", "Ga", "Ga", "Ga", "Si", "Si", "Si", "Si", "Si", "Si", "Si", "Si", "Si", "Si", "Si", "Si", "Si", "Si", "Si", "Si", "Si", "Si", "Si", "Si", "Si", "Si", "Si", "Si", "Si", "Si", "Si", "Si", "Si", "Si", "Si", "Si", "Si", "Si", "Si", "Si", "Si", "Si", "Si", "Si", "Si", "Si", "Si", "Si", "Si", "Si", "Si", "Si", "Si", "Si", "Si", "Si", "Si", "Si", "Si", "Si", "Si", "Si", "Si", "Si", "Si", "Si", "Si", "Si", "Si", "Si", "Si", "Si", "Si", "Si", "Si", "Si", "Si", "Si", "Si", "Si", "Si", "Si", "Si", "Si", "Si", "Si", "Si", "Si", "Si", "Si", "Si", "Si", "Si", "Si", "Si", "Si", "Si", "Si", "Si", "Si", "Si", "Si", "Si", "Si", "Si", "Si", "Si", "Si", "Ga", "Ga", "Ga", "Ga", "Ga", "Nb", "Nb", "Ga", "Ga", "Nb", "Ga", "Ga", "Nb", "Nb", "Nb", "Ga", "Ga", "Ga", "Ga", "Ga", "Ga", "Ga", "Ga", "Ga", "Ga", "Ga", "Ga", "Ga", "Ga", "Ga", "Nb", "Nb", "Nb", "Ga", "Ga", "Ga", "Ga", "Ga", "Ga", "Ga", "Ga", "Ga", "Nb", "Nb", "Nb", "Ga", "Ga", "Ga"], "cartesian_positions_angstrom": [[-2.135, -0.145, -16.079], [-6.889, -8.314, -16.092], [-9.799, -7.448, -16.06], [-1.135, -2.909, -16.077], [-5.009, -6.447, -16.059], [-5.975, -3.8, -16.007], [-3.086, -4.655, -16.031], [-8.824, -10.118, -16.039], [-6.989, -1.022, -15.964], [-7.959, -5.561, -16.06], [-4.102, -1.948, -16.02], [-4.062, -9.204, -15.966], [-2.29, -1.902, -13.944], [-7.985, -7.353, -13.894], [-3.234, -6.392, -13.918], [-6.188, -5.454, -13.736], [-4.207, -3.79, -13.715], [-7.116, -2.783, -13.78], [-6.97, -10.083, -13.793], [-5.234, -0.839, -13.699], [-5.158, -8.148, -13.703], [-9.872, -9.161, -13.65], [-0.42, -0.027, -13.618], [-8.898, -4.8, -13.187], [-3.563, -1.07, -11.656], [-1.682, -2.693, -11.601], [-5.491, -2.614, -11.63], [-7.51, -1.283, -11.529], [-4.148, -6.873, -11.52], [-9.828, -8.072, -11.471], [-6.046, -8.436, -11.422], [-7.79, -6.865, -11.431], [-1.949, -4.1, -9.702], [-5.739, -3.993, -9.678], [-3.906, -5.44, -9.656], [-7.673, -5.362, -9.643], [-9.594, -9.512, -9.619], [-3.822, -0.006, -9.57], [-7.629, -0.002, -9.576], [-5.748, -9.604, -9.474], [-1.943, -2.738, -7.739], [-7.665, -6.76, -7.717], [-3.827, -6.769, -7.701], [-5.773, -2.736, -7.688], [-9.592, -8.128, -7.71], [-3.865, -1.382, -7.678], [-7.694, -1.396, -7.686], [-5.743, -8.131, -7.658], [-9.611, -9.507, -5.784], [-5.765, -9.518, -5.759], [-5.766, -4.09, -5.764], [-1.919, -4.076, -5.783], [-7.691, -5.436, -5.768], [-3.837, -5.434, -5.764], [-3.847, 0.004, -5.77], [0.003, 0.001, -5.776], [-7.693, -6.8, -3.846], [-3.846, -6.8, -3.846], [-3.846, -1.36, -3.846], [-7.693, -1.36, -3.846], [-5.77, -2.72, -3.846], [-1.923, -2.72, -3.846], [-5.77, -8.159, -3.846], [-9.616, -8.159, -3.846], [-5.77, -4.08, -1.923], [-1.923, -4.08, -1.923], [-5.77, -9.519, -1.923], [-9.616, -9.519, -1.923], [-3.846, 0.0, -1.923], [0.0, 0.0, -1.923], [-3.846, -5.44, -1.923], [-7.693, -5.44, -1.923], [-3.846, -1.36, 0.0], [-7.693, -1.36, 0.0], [-3.846, -6.8, 0.0], [-7.693, -6.8, 0.0], [-5.77, -8.159, 0.0], [-9.616, -8.159, 0.0], [-1.923, -2.72, 0.0], [-5.77, -2.72, 0.0], [-5.77, -9.519, 1.923], [-9.616, -9.519, 1.923], [-1.923, -4.08, 1.923], [-5.77, -4.08, 1.923], [-3.846, -5.44, 1.923], [-7.693, -5.44, 1.923], [0.0, 0.0, 1.923], [-3.846, 0.0, 1.923], [-3.846, -6.8, 3.846], [-7.693, -6.8, 3.846], [-7.693, -1.36, 3.846], [-3.846, -1.36, 3.846], [-1.923, -2.72, 3.846], [-5.77, -2.72, 3.846], [-9.616, -8.159, 3.846], [-5.77, -8.159, 3.846], [-1.934, -4.086, 5.762], [-5.772, -4.083, 5.767], [-9.617, -9.524, 5.77], [-5.774, -9.521, 5.774], [-0.006, -0.001, 5.759], [-3.852, -0.013, 5.784], [-7.698, -5.428, 5.763], [-3.852, -5.444, 5.783], [-7.722, -1.389, 7.656], [-9.599, -8.14, 7.678], [-5.772, -8.127, 7.685], [-3.872, -1.392, 7.711], [-7.69, -6.785, 7.685], [-1.944, -2.75, 7.698], [-5.799, -2.758, 7.715], [-3.829, -6.784, 7.738], [-3.867, -10.795, 9.472], [-5.835, -9.522, 9.573], [-9.639, -9.515, 9.571], [-7.715, -10.892, 9.625], [-5.795, -4.157, 9.637], [-1.87, -4.083, 9.648], [-7.727, -5.525, 9.671], [-3.828, -5.42, 9.697], [-5.681, -2.66, 11.426], [-7.425, -1.091, 11.418], [-3.636, -1.458, 11.479], [-1.623, -2.654, 11.51], [-5.955, -8.234, 11.52], [-7.975, -6.898, 11.625], [-4.093, -6.825, 11.596], [-9.906, -8.446, 11.653], [-4.575, -4.696, 13.171], [-5.349, -9.48, 13.605], [-3.584, -0.338, 13.647], [-0.612, -1.351, 13.702], [-8.227, -8.664, 13.691], [-10.334, -10.297, 13.795], [-6.343, -6.721, 13.769], [-9.258, -5.707, 13.701], [-7.265, -4.053, 13.72], [-2.538, -3.109, 13.912], [-5.472, -2.143, 13.894], [-3.477, -7.598, 13.937], [-1.713, -0.294, 15.962], [-9.367, -7.552, 16.016], [-5.508, -3.94, 16.055], [-6.472, -8.48, 15.957], [-8.486, -10.265, 16.03], [-2.685, -4.847, 16.023], [-7.491, -5.702, 15.997], [-8.45, -3.059, 16.042], [-4.633, -6.595, 16.064], [-3.664, -2.058, 16.061], [-3.641, -9.355, 16.075], [-6.574, -1.188, 16.086], [-5.672, -5.66, 18.32], [-1.81, -2.044, 18.276], [-9.51, -9.28, 18.299], [-2.794, -6.574, 18.267], [-6.634, -2.964, 18.295], [-6.634, -10.216, 18.267], [-4.754, -1.111, 18.33], [-4.743, -8.372, 18.335], [-8.562, -4.766, 18.341], [-3.762, -3.849, 18.306], [-7.636, -0.196, 18.341], [-7.586, -7.487, 18.267], [-4.83, -2.881, 20.569], [-4.855, -10.122, 20.606], [-8.65, -6.534, 20.535], [-1.962, -3.767, 20.585], [-5.804, -0.155, 20.616], [-5.811, -7.394, 20.615], [-7.704, -9.234, 20.548], [-3.846, -5.616, 20.554], [-7.73, -1.961, 20.538], [-2.919, -1.072, 20.551], [-10.622, -8.329, 20.575], [-6.778, -4.689, 20.596]]}, "structure_relaxed_in_r2scan": {"lattice_angstrom": [[-7.693, 0.0, 0.0], [-3.846, -10.879, 0.0], [-2.669, 2.733, 38.938]], "species": ["Ga", "Ga", "Ga", "Ga", "Ga", "Ga", "Ga", "Ga", "Ga", "Nb", "Nb", "Nb", "Ga", "Ga", "Nb", "Ga", "Ga", "Nb", "Nb", "Ga", "Ga", "Ga", "Ga", "Ga", "Si", "Si", "Si", "Si", "Si", "Si", "Si", "Si", "Si", "Si", "Si", "Si", "Si", "Si", "Si", "Si", "Si", "Si", "Si", "Si", "Si", "Si", "Si", "Si", "Si", "Si", "Si", "Si", "Si", "Si", "Si", "Si", "Si", "Si", "Si", "Si", "Si", "Si", "Si", "Si", "Si", "Si", "Si", "Si", "Si", "Si", "Si", "Si", "Si", "Si", "Si", "Si", "Si", "Si", "Si", "Si", "Si", "Si", "Si", "Si", "Si", "Si", "Si", "Si", "Si", "Si", "Si", "Si", "Si", "Si", "Si", "Si", "Si", "Si", "Si", "Si", "Si", "Si", "Si", "Si", "Si", "Si", "Si", "Si", "Si", "Si", "Si", "Si", "Si", "Si", "Si", "Si", "Si", "Si", "Si", "Si", "Si", "Si", "Si", "Si", "Si", "Si", "Si", "Si", "Ga", "Ga", "Ga", "Ga", "Ga", "Nb", "Nb", "Ga", "Ga", "Nb", "Ga", "Ga", "Nb", "Nb", "Nb", "Ga", "Ga", "Ga", "Ga", "Ga", "Ga", "Ga", "Ga", "Ga", "Ga", "Ga", "Ga", "Ga", "Ga", "Ga", "Nb", "Nb", "Nb", "Ga", "Ga", "Ga", "Ga", "Ga", "Ga", "Ga", "Ga", "Ga", "Nb", "Nb", "Nb", "Ga", "Ga", "Ga"], "cartesian_positions_angstrom": [[-2.162, -0.116, -16.091], [-6.949, -8.28, -16.12], [-9.83, -7.427, -16.029], [-1.192, -2.896, -16.095], [-5.085, -6.413, -16.098], [-6.018, -3.774, -16.006], [-3.15, -4.629, -16.045], [-8.878, -10.096, -16.045], [-7.047, -1.01, -15.966], [-8.007, -5.54, -16.074], [-4.134, -1.926, -16.04], [-4.093, -9.174, -15.999], [-2.295, -1.885, -13.976], [-8.006, -7.367, -13.933], [-3.341, -6.315, -13.968], [-6.183, -5.452, -13.768], [-4.258, -3.76, -13.701], [-7.182, -2.746, -13.772], [-6.992, -10.083, -13.831], [-5.253, -0.815, -13.723], [-5.167, -8.159, -13.73], [-9.915, -9.148, -13.625], [-0.454, 0.014, -13.604], [-8.849, -4.885, -13.196], [-3.52, -1.057, -11.703], [-1.638, -2.722, -11.638], [-5.478, -2.598, -11.635], [-7.49, -1.279, -11.511], [-4.088, -6.877, -11.499], [-9.823, -8.128, -11.396], [-6.022, -8.402, -11.418], [-7.811, -6.87, -11.436], [-1.935, -4.093, -9.707], [-5.731, -3.991, -9.69], [-3.896, -5.437, -9.661], [-7.667, -5.369, -9.65], [-9.554, -9.577, -9.581], [-3.781, -0.059, -9.571], [-7.621, -0.009, -9.549], [-5.735, -9.605, -9.485], [-1.934, -2.76, -7.734], [-7.654, -6.765, -7.725], [-3.812, -6.772, -7.713], [-5.772, -2.75, -7.69], [-9.575, -8.142, -7.709], [-3.853, -1.41, -7.672], [-7.693, -1.414, -7.676], [-5.73, -8.134, -7.666], [-9.606, -9.51, -5.781], [-5.765, -9.514, -5.763], [-5.761, -4.098, -5.765], [-1.912, -4.086, -5.779], [-7.684, -5.448, -5.772], [-3.83, -5.447, -5.769], [-3.84, -0.003, -5.777], [0.003, 0.001, -5.78], [-7.693, -6.8, -3.846], [-3.846, -6.8, -3.846], [-3.846, -1.36, -3.846], [-7.693, -1.36, -3.846], [-5.77, -2.72, -3.846], [-1.923, -2.72, -3.846], [-5.77, -8.159, -3.846], [-9.616, -8.159, -3.846], [-5.77, -4.08, -1.923], [-1.923, -4.08, -1.923], [-5.77, -9.519, -1.923], [-9.616, -9.519, -1.923], [-3.846, 0.0, -1.923], [0.0, 0.0, -1.923], [-3.846, -5.44, -1.923], [-7.693, -5.44, -1.923], [-3.846, -1.36, 0.0], [-7.693, -1.36, 0.0], [-3.846, -6.8, 0.0], [-7.693, -6.8, 0.0], [-5.77, -8.159, 0.0], [-9.616, -8.159, 0.0], [-1.923, -2.72, 0.0], [-5.77, -2.72, 0.0], [-5.77, -9.519, 1.923], [-9.616, -9.519, 1.923], [-1.923, -4.08, 1.923], [-5.77, -4.08, 1.923], [-3.846, -5.44, 1.923], [-7.693, -5.44, 1.923], [0.0, 0.0, 1.923], [-3.846, 0.0, 1.923], [-3.846, -6.8, 3.846], [-7.693, -6.8, 3.846], [-7.693, -1.36, 3.846], [-3.846, -1.36, 3.846], [-1.923, -2.72, 3.846], [-5.77, -2.72, 3.846], [-9.616, -8.159, 3.846], [-5.77, -8.159, 3.846], [-1.944, -4.074, 5.766], [-5.781, -4.073, 5.769], [-9.624, -9.518, 5.775], [-5.775, -9.521, 5.777], [-0.007, -0.005, 5.762], [-3.859, -0.01, 5.782], [-7.705, -5.422, 5.763], [-3.86, -5.435, 5.78], [-7.739, -1.386, 7.662], [-9.613, -8.114, 7.671], [-5.776, -8.108, 7.674], [-3.893, -1.38, 7.71], [-7.695, -6.771, 7.685], [-1.963, -2.749, 7.709], [-5.816, -2.755, 7.72], [-3.84, -6.763, 7.734], [-3.89, -10.793, 9.479], [-5.85, -9.509, 9.548], [-9.687, -9.464, 9.571], [-7.759, -10.827, 9.586], [-5.807, -4.148, 9.644], [-1.882, -4.083, 9.655], [-7.741, -5.53, 9.682], [-3.846, -5.423, 9.703], [-5.661, -2.648, 11.428], [-7.445, -1.108, 11.416], [-3.644, -1.402, 11.402], [-1.675, -2.642, 11.489], [-5.997, -8.234, 11.504], [-8.01, -6.915, 11.628], [-4.154, -6.792, 11.632], [-9.97, -8.458, 11.696], [-4.663, -4.61, 13.176], [-5.349, -9.516, 13.599], [-3.59, -0.35, 13.618], [-0.642, -1.335, 13.72], [-8.245, -8.683, 13.716], [-10.349, -10.3, 13.824], [-6.314, -6.756, 13.762], [-9.247, -5.739, 13.689], [-7.32, -4.053, 13.759], [-2.471, -3.18, 13.944], [-5.507, -2.131, 13.93], [-3.509, -7.614, 13.967], [-1.722, -0.322, 15.987], [-9.373, -7.572, 16.029], [-5.504, -3.956, 16.064], [-6.457, -8.487, 15.956], [-8.475, -10.281, 16.038], [-2.667, -4.865, 16.028], [-7.488, -5.726, 15.994], [-8.425, -3.082, 16.084], [-4.622, -6.6, 16.083], [-3.674, -2.072, 16.014], [-3.65, -9.382, 16.081], [-6.559, -1.215, 16.114], [-5.644, -5.681, 18.347], [-1.783, -2.072, 18.298], [-9.471, -9.303, 18.319], [-2.756, -6.581, 18.284], [-6.589, -2.978, 18.317], [-6.608, -10.218, 18.278], [-4.693, -1.141, 18.347], [-4.694, -8.397, 18.339], [-8.502, -4.794, 18.371], [-3.718, -3.857, 18.32], [-7.588, -0.22, 18.361], [-7.542, -7.501, 18.29], [-4.771, -2.902, 20.606], [-4.794, -10.136, 20.637], [-8.596, -6.538, 20.566], [-1.899, -3.778, 20.608], [-5.734, -0.173, 20.637], [-5.727, -7.416, 20.646], [-7.636, -9.241, 20.587], [-3.79, -5.62, 20.579], [-7.676, -1.964, 20.552], [-2.845, -1.078, 20.579], [-10.557, -8.335, 20.608], [-6.707, -4.688, 20.628]]}}], "notes_on_the_results": {"notes": ["in 1 of its 4 cells the two crystals have mixed, so the interface isn't abrupt: the barrier there is that of the mixed layer found, and not of the contact's own crystal and face, and the interface energy includes the heat of that reaction, as far as this thin cell and short search let it go", "the search could add or remove atoms at the chemical potentials given, as if from a reservoir, and the interface energy includes what that gained; had the two crystals been their only source, with pure elements left over, the same cells would give 1.25 J/m², or less if those elements reacted in turn"]}, "run_times": ["structure search with the learned potential PET-MAD, 6 runs (172 to 188 atoms): 648 to 999 s each on 16 vCPUs (AMD EPYC).", "r²SCAN relaxation in our DFT code, 4 runs (176 to 188 atoms): 286 to 1,696 s each on 16 vCPUs (AMD EPYC, Intel Xeon).", "r²SCAN single point in our DFT code (176 atoms): 622 s on 16 vCPUs (AMD EPYC).", "r²SCAN single point in our DFT code, 2 runs (176 to 186 atoms): 179 to 264 s each on 16 vCPUs (AMD EPYC).", "r²SCAN single point in our DFT code (188 atoms): 161 s on 60 vCPUs (AMD EPYC)."]}